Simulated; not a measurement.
{"defect": "a vacancy of O", "passivant": "2 La in place of 2 Hf beside it", "place": "0.2 Å into the amorphous HfO₂ from interface 1, amorphous InGa₃Zn₂O₈ under amorphous HfO₂", "stack": "amorphous HfO₂ on amorphous InGa₃Zn₂O₈", "series": ["the passivants of one O vacancy (at O113, a vacancy of O) in a stack of amorphous HfO₂ on amorphous InGa₃Zn₂O₈, by the passivant", "2 La in place of 2 Hf beside it, at the vacancy that O113 leaves in a stack of amorphous HfO₂ on amorphous InGa₃Zn₂O₈, and in stacks made from the same glass, by the channel's share of In among In and Ga"], "model": "The clean cell has 260 atoms and is 11.0 × 11.0 Å in the plane. It repeats 14 Å of amorphous InGa₃Zn₂O₈ and 12 Å of amorphous HfO₂, with no vacuum. The periodic stack has 14 Å of amorphous InGa₃Zn₂O₈ and 12 Å of amorphous HfO₂, with two abrupt interfaces and no hydrogen. Both glasses were melted and quenched together, with walls to keep their cations from mixing, on the learned potential NEP89, and then annealed on the learned potential PET-MAD, while a restraint kept the layers from polarising along the normal. This one was chosen from 8 that r²SCAN relaxed, by their energies, gaps, built-in fields and odd coordinations. It was quenched as InGaZnO₄, and Ga then replaced half of the In, evenly in depth and on the sites with fewer neighbours. r²SCAN aged it by keeping whichever of 601 local disturbances lowered it, and relaxed its atoms and its period at a fixed area. The glass rearranged on that replacement, with atoms moving by up to 2.3 Å, so a site may have other neighbours than in the InGaZnO₄ stack. It is one model of many possible local structures.", "method": "Plane-wave PAW DFT in our DFT code, with waves that fade out about a cutoff of 510 eV and end at 561, the one k-point (¼, ¼, ¼) and 0.01 eV of Gaussian smearing. The meta-GGA r²SCAN and the screened hybrid HSE06 each relaxed all the atoms, at a fixed lattice. The learned potential PET-MAD, which knows no charge, relaxed 36 starts of the bare defect and 62 with the passivant, and proposed their forms. Rough neutral single points, and then the relaxed states' orbitals, suggested which charges could be stable with the Fermi level between about 0.0 and 4.5 eV on HSE06's scale below. No charge past ±4 was tried, nor past ±2 in a cell that differs from the clean one only by an O atom or an added H. r²SCAN relaxed the likeliest forms, and any that were built by rule, with the charge +2, +1 or 0 when bare and +4, +2 or 0 with the passivant. In each charge that the bare defect or the passivated one held, it also relaxed any new form among the lowest two that another learned potential found from those forms and 32 or more distortions. For the bare and the passivated defect that search had two rounds, whose starts and forms are counted together, repeats included. The second had more and other distortions, and handed up to twice as many forms to r²SCAN. HSE06 relaxed the lowest of them, and further starts. Each charge's lowest state was then solved again with a free spin and a search for lower electronic states. A charge counts only if it stays at the defect, and its periodic images are removed by this study's own solution of Komsa and Pasquarello's model for layered dielectrics. The single points are only of the charges that HSE06 holds. So small a cell can't show a shallow level. A layer's band edges are calculated apart, in the same functional on a k-mesh, and lined up by the potential at its inner atoms. They are the bulk material's, and lack a thin layer's confinement, though a monolayer's are those of the lone sheet. A crystal's have r²SCAN's shift from spin–orbit coupling, which nothing else has, and a glass's lie in the tails of its bands. No energy has vibrations or temperature.", "known_errors": "Against 10 measured activation energies of H₂'s reaction with dangling bonds and of the H's loss, with zero-point terms, HSE06 was 0.35 eV off on average (16% of their size). That missed our marks, but beat predicting no change between like cases. The others' mean misses were: HISS 0.36 eV (17%), r²SCAN 0.39 eV (18%). At the Si and Ge of a channel, its barriers counted from H₂ in the gas were on average 0.33 eV too low (21%), and its energies to free an H atom 0.48 eV too high (18%). Some of the measured barriers count from H₂ dissolved in the oxide, which could move that first error by 0.1 eV (6%) either way. Those are all in Si, SiGe, SiC or SiO₂, and no other material's, passivant's or step's energy was checked. r²SCAN's anharmonic X–H stretches were on average 2.6% from 12 measured ones, some of them on free surfaces. That failed our check, as it did no better between like cases than predicting no change. Against 10 measured levels of dangling bonds at Si and SiC under SiO₂, HSE06 was 0.58 eV off on average (28% of the gap). That failed our check, as it did no better between like cases than predicting no change. On Si its +1/0 levels were on average 0.31 eV too low (28%), and its 0/−1 levels 0.13 eV too high (12%). On SiC those of a C adatom over a second-layer C, which may not be the measured centre, were 2.01 eV too high (62%). Against 46 measured levels of main-group defects in bulk crystals, placed in the middle of such stacks' channels, HSE06 gave a value for 43, and was 0.13 eV off on average (7% of the gap). That missed our marks, but beat predicting no change between like cases. Against 24 measured levels of transition metals placed likewise, HSE06 was 0.18 eV off on average (13% of the gap). That passed our check. Against 9 measured levels in insulators, which are less surely assigned, HSE06 gave a value for 7, and was 0.54 eV off on average (8% of the insulator's calculated gap), mostly too low. That missed our marks, but beat predicting no change between like cases. Against 36 measured valence offsets at insulators, HSE06 was 0.73 eV off on average (36% of their size), mostly too low. That missed our marks, but beat predicting no change between like cases. HSE06's isotropic hyperfine couplings were a median of 22% from 9 measured ones. That missed our marks, but beat predicting no change between like cases. A 4×4 k-mesh moved r²SCAN's formation energies of seven defects by up to 0.03 eV (about 1%) in a stack on Si that is 12 Å wide, and a Si vacancy's by 0.18 eV (about 5%) in one of 11 Å. The search for forms had one round unless the method says two, and it can miss a lower one, above all in a glass. After one round, a harder search put some charge over 0.1 eV lower in r²SCAN in 18 of 70 random defects, by 0.55 eV on average (19% of those formation energies) and up to 1.3. After two, a third round did so in 8 of 50 others, by 0.47 eV on average (23% of those formation energies) and up to 1.0. A state with fewer than two unpaired electrons had our DFT code's light search for lower electronic states, and its standard one lowered none of 180 such states. In 139 defects, VASP's r²SCAN levels on the same structures differed by 0.02 eV on average (0.8% of the first layer's HSE06 gap). In 73 cases drawn at random, a wider search from another seed found a passivated form over 0.1 eV lower in r²SCAN for 21, by up to 3.44 eV (74% of its binding energy). In 69 cases, VASP's r²SCAN binding energy on the same structures differed by 0.03 eV on average (0.5%).", "notes": ["In HSE06 the valence band of amorphous HfO₂ reaches into the gap of amorphous InGa₃Zn₂O₈, to 0.56 eV, so a level or a Fermi level under that lies in that band.", "Bare: In HSE06's charge +2 the stack has rebonded well beyond the defect, and an atom over 5 Å away has moved by over 1 Å. Its energy and levels include that rearrangement.", "Bare: No vacancy was annealed. An ionic glass can close up around an ionised one, so charge +2 may reach lower forms, which would raise its levels. In two bulk cells of amorphous IGZO, anneals gained 0.5 to 0.9 eV, though much of that may have been the glass's own ageing.", "Bare: The defect may have further levels in its own layer's wider gap, since a charge whose orbital lies in the bands of amorphous InGa₃Zn₂O₈ can't be kept on it here.", "Bare: At a level outside the gap of amorphous InGa₃Zn₂O₈, one of the two charges would in time give its carrier to those bands. It stays at the defect here, since this thin cell's gap is wider or its own atoms hold it.", "With the passivant: In HSE06 these atoms have left their sites in the clean stack, by up to 1.5 Å: in charge 0, Zn42. The energies and levels of such a charge include that rearrangement.", "With the passivant: In HSE06's charge 0 the stack has rebonded well beyond the defect, and an atom over 5 Å away has moved by over 1 Å. Its energy and levels include that rearrangement.", "With the passivant: Other charges were tried only in r²SCAN, which gave none that HSE06 took up. This cell can't show a shallow level.", "With the passivant: The defect may have further levels in its own layer's wider gap, since a charge whose orbital lies in the bands of amorphous InGa₃Zn₂O₈ can't be kept on it here."], "conventions": "Edges, levels and orbitals count from each functional's own valence edge of amorphous InGa₃Zn₂O₈, where that layer comes nearest to the bare defect. A built-in field makes that edge vary with depth, which moves any energy that changes the charge. A binding energy is what it takes to remove the passivant, and a reaction energy is negative where passivation gives energy off. A solid element has its r²SCAN structure, a dense k-mesh, and no spin unless it's Cr, Mn, Fe, Co or Ni. A hybrid's energy for a metal is a doubtful zero, as the program often warned there of an unstable state, and its search lowered Co and Ni by 0.1 to 0.3 eV an atom. An energy at an edge or at mid-gap has the Fermi level there in amorphous InGa₃Zn₂O₈, and each defect in its lowest held charge. Atoms keep their numbers in the clean stack, added ones follow those, and z runs across the layers. Each near atom is at its periodic image nearest the defect, so a bond may cross the cell's edge. An IAO charge is an atom's charge in our DFT code's intrinsic atomic orbitals.", "band_edges_eV": {"HSE06": {"amorphous InGa₃Zn₂O₈": {"valence": 0.0, "conduction": 2.86}, "amorphous HfO₂": {"valence": 0.56, "conduction": 6.11}}, "HISS": {"amorphous InGa₃Zn₂O₈": {"valence": 0.0, "conduction": 3.81}, "amorphous HfO₂": {"valence": 0.59, "conduction": 6.95}}, "TASK": {"amorphous InGa₃Zn₂O₈": {"valence": 0.0, "conduction": 2.71}, "amorphous HfO₂": {"valence": 0.42, "conduction": 5.74}}, "r²SCAN": {"amorphous InGa₃Zn₂O₈": {"valence": 0.0, "conduction": 1.71}, "amorphous HfO₂": {"valence": 0.45, "conduction": 4.89}}}, "effect on the gap of amorphous InGa₃Zn₂O₈": {"bare, it has the charge +2 across the gap, as a fixed charge or an ionised donor; with the passivant, it is neutral across the gap": ["HSE06", "HISS", "r²SCAN"]}, "lowest_held_charges_as_the_Fermi_level_rises_through_that_gap": {"bare": {"HSE06": ["+2"], "HISS": ["+2"], "TASK": ["+2"], "r²SCAN": ["+2"]}, "passivated": {"HSE06": ["0"], "HISS": ["0"], "r²SCAN": ["0"]}}, "charge_transition_levels_eV": {"bare": {"+2/0": {"HSE06": 3.86, "HISS": 4.52, "TASK": 3.31, "r²SCAN": 2.97}}, "passivated": "No deep level was found."}, "agreement_of_the_functionals": {"all_give_the_reaction_with_the_elements_one_sign": true, "all_give_one_effect_on_the_gap": true}, "bare_at_mid-gap_in_HSE06": [{"charge": "+2", "net_spin_moment_mu_B": 0, "atoms": [{"atom": "Hf144", "bonds_angstrom": {"O193": 2.007, "O128": 2.008, "O91": 2.028, "O237": 2.049, "O212": 2.17, "O195": 2.194}, "iao_charge": 1.53, "iao_charge_in_the_clean_stack": 1.48}, {"atom": "Hf178", "bonds_angstrom": {"O88": 1.937, "O193": 1.986, "O242": 2.099, "O137": 2.117, "O117": 2.19, "O97": 2.47, "O252": 2.775}, "iao_charge": 1.55, "iao_charge_in_the_clean_stack": 1.55}, {"atom": "In23", "bonds_angstrom": {"O90": 2.08, "O114": 2.09, "O259": 2.229, "O91": 2.244, "O212": 2.318, "O196": 2.356}, "iao_charge": 1.2, "iao_charge_in_the_clean_stack": 1.18}, {"atom": "Ga2", "bonds_angstrom": {"O78": 1.877, "O249": 1.9, "O90": 1.911, "O212": 1.993, "O195": 2.099}, "iao_charge": 1.08, "iao_charge_in_the_clean_stack": 1.06}, {"atom": "O91", "bonds_angstrom": {"Hf144": 2.028, "Hf147": 2.029, "In23": 2.244}, "bond_angles_degrees": [102.3, 104.1, 143.9], "iao_charge": -0.78, "iao_charge_in_the_clean_stack": -0.76}, {"atom": "O114", "bonds_angstrom": {"Ga33": 1.895, "Zn51": 1.985, "In23": 2.09}, "bond_angles_degrees": [91.7, 93.8, 104.0], "iao_charge": -0.97, "iao_charge_in_the_clean_stack": -0.94}, {"atom": "Hf161", "bonds_angstrom": {"O229": 1.989, "O137": 2.042, "O72": 2.043, "O210": 2.136, "O213": 2.144}, "iao_charge": 1.64, "iao_charge_in_the_clean_stack": 1.66}, {"atom": "Hf164", "bonds_angstrom": {"O221": 1.925, "O248": 2.014, "O198": 2.101, "O88": 2.114, "O117": 2.132, "O73": 2.461}, "iao_charge": 1.57, "iao_charge_in_the_clean_stack": 1.61}], "distances_across_the_defect_angstrom": {"Hf144–In23": 3.37, "Hf144–Hf178": 3.53, "Hf178–In23": 4.43}, "new_bonds_angstrom": {"O73–Hf164": 2.46, "Hf173–O201": 2.24, "Hf178–O242": 2.1, "Hf178–O252": 2.77}, "broken_bonds_angstrom": {"Ga2–O91": 2.72, "O114–Hf161": 2.88, "Hf164–O201": 3.55, "Hf166–O221": 3.18, "Hf172–O242": 3.23, "Hf176–O221": 3.01, "Hf179–O193": 3.75}, "largest_move_of_a_host_atom_angstrom": {"within 5 Å": 1.35, "beyond": 1.04}, "included_correction_for_periodic_images_eV": 0.07}], "passivated_in_HSE06": [{"charge": "0", "net_spin_moment_mu_B": 0, "atoms": [{"atom": "La261", "bonds_angstrom": {"O193": 2.223, "O212": 2.372, "O128": 2.384, "O237": 2.529, "O182": 2.54, "O195": 2.563, "O91": 2.858}, "iao_charge": 1.1}, {"atom": "La262", "bonds_angstrom": {"O193": 2.306, "O88": 2.333, "O137": 2.381, "O97": 2.425, "O117": 2.45, "O242": 2.747, "O91": 2.791}, "iao_charge": 1.13}, {"atom": "In23", "bonds_angstrom": {"O90": 2.024, "O114": 2.049, "O91": 2.126, "O212": 2.209, "O196": 2.23}, "iao_charge": 1.18, "iao_charge_in_the_clean_stack": 1.18}, {"atom": "Ga2", "bonds_angstrom": {"O78": 1.869, "O90": 1.87, "O218": 1.923, "O249": 1.949, "O212": 2.041}, "iao_charge": 1.09, "iao_charge_in_the_clean_stack": 1.06}, {"atom": "O91", "bonds_angstrom": {"Hf147": 1.969, "In23": 2.126, "La262": 2.791, "La261": 2.858}, "bond_angles_degrees": [86.6, 97.4, 100.6, 107.6, 114.0, 143.4], "iao_charge": -0.78, "iao_charge_in_the_clean_stack": -0.76}, {"atom": "O195", "bonds_angstrom": {"Ga15": 1.865, "Ga11": 2.035, "Hf143": 2.146, "La261": 2.563}, "bond_angles_degrees": [87.1, 94.6, 95.5, 121.4, 121.6, 134.0], "iao_charge": -0.77, "iao_charge_in_the_clean_stack": -0.8}, {"atom": "Ga8", "bonds_angstrom": {"O253": 1.821, "O235": 1.852, "O119": 1.887, "O112": 1.903}, "bond_angles_degrees": [90.9, 101.2, 102.4, 114.7, 119.5, 126.2], "iao_charge": 1.14, "iao_charge_in_the_clean_stack": 1.08}, {"atom": "O211", "bonds_angstrom": {"Ga29": 1.84, "Zn47": 1.883, "In26": 2.237}, "bond_angles_degrees": [91.4, 100.7, 119.3], "iao_charge": -0.96, "iao_charge_in_the_clean_stack": -0.91}], "new_bonds_angstrom": {"Ga2–O218": 1.92, "Ga11–O195": 2.04, "Ga15–O76": 1.88, "Ga21–O237": 2.02, "In28–O257": 2.21, "Zn42–O69": 1.99, "Zn51–O95": 2.26, "Zn57–O72": 2.01, "Zn60–O237": 1.92, "O73–Hf164": 2.33, "O85–Hf161": 2.29, "O88–La262": 2.33, "O91–La261": 2.86, "O91–La262": 2.79, "O97–La262": 2.43, "O117–La262": 2.45, "O128–La261": 2.38, "O137–La262": 2.38, "Hf173–O201": 2.21, "O182–La261": 2.54, "O193–La261": 2.22, "O193–La262": 2.31, "O195–La261": 2.56, "O212–La261": 2.37, "O237–La261": 2.53, "O242–La262": 2.75}, "broken_bonds_angstrom": {"Ga2–O91": 3.61, "Ga2–O195": 3.05, "Ga8–O211": 2.83, "Ga15–O182": 2.7, "Ga15–O237": 4.02, "Ga20–O218": 3.02, "In23–O259": 3.1, "In28–O132": 2.86, "In39–O181": 2.93, "Zn42–O112": 3.77, "Zn43–O69": 3.14, "Zn51–O196": 2.49, "Zn55–O182": 2.7, "Zn57–O193": 2.94, "Zn58–O82": 2.45, "Zn60–O72": 3.28, "O109–Hf147": 3.23, "O114–Hf161": 3.66, "O129–Hf179": 2.89, "O140–Hf179": 2.95, "Hf164–O201": 3.37, "Hf166–O221": 3.31, "Hf176–O221": 2.96}, "largest_move_of_a_host_atom_angstrom": {"within 5 Å": 1.47, "beyond": 1.56}, "included_correction_for_periodic_images_eV": -0.09, "near_atoms_angstrom": {"O193": [-0.02, 1.05, 1.14], "La262": [-0.88, -1.08, 1.07], "O91": [1.2, -1.12, -0.79], "La261": [1.19, 1.74, -0.6], "O128": [2.61, 0.89, 1.11], "O97": [0.88, -0.89, 2.73], "In23": [0.32, -1.26, -2.73], "O212": [0.95, 0.86, -2.79], "O114": [-1.43, -1.98, -1.95], "Hf179": [1.4, 1.12, 2.66], "O117": [-3.11, -0.06, 1.16], "O242": [1.09, -2.96, 1.45], "Hf147": [2.16, -2.73, -0.23], "O88": [-1.57, -0.54, 3.23], "O137": [-1.77, -3.27, 0.76], "O237": [-0.44, 3.6, -1.12], "O196": [-1.12, -0.3, -4.12], "O195": [3.63, 1.9, -1.36], "O182": [2.73, 3.61, 0.13], "Ga2": [2.65, 0.31, -3.77], "O90": [1.79, -1.32, -4.12], "Hf143": [4.15, 2.15, 0.7], "O78": [3.91, -0.52, -2.68], "O252": [-0.73, -3.14, 3.58], "Ga15": [3.34, 3.36, -2.49], "O218": [3.01, 2.19, -3.9], "Ga11": [5.08, 0.53, -1.76], "O112": [0.17, 2.35, -5.11], "In26": [-3.66, 1.98, -4.08], "O249": [3.59, 0.27, -5.48], "Ga8": [-0.4, 1.64, -6.77], "O235": [0.78, 0.23, -6.99], "O211": [-2.7, 2.99, -5.83], "O119": [-1.87, 0.49, -7.05], "Ga29": [-2.59, 4.72, -5.2], "Zn47": [-4.13, 2.51, -6.95], "O253": [-0.13, 3.04, -7.91]}}], "higher_forms_with_the_passivant": {"charge 0": {"r²SCAN": [{"eV_higher": 0.95, "net_spin_moment_mu_B": 0, "new_bonds_angstrom": {"Ga15–O76": 1.93, "Ga21–O237": 1.98, "Zn57–O72": 2.0, "Zn60–O237": 1.97, "O73–Hf164": 2.46, "O85–Hf161": 2.31, "O88–La262": 2.33, "O91–La261": 2.71, "O91–La262": 2.93, "O97–La262": 2.43, "O117–La262": 2.46, "O128–La261": 2.38, "O137–La262": 2.37, "Hf173–O201": 2.28, "O182–La261": 2.67, "O193–La261": 2.21, "O193–La262": 2.29, "O195–La261": 2.61, "O212–La261": 2.4, "O237–La261": 2.48, "O242–La262": 2.81}, "broken_bonds_angstrom": {"Ga2–O91": 3.18, "Ga15–O237": 3.77, "In23–O259": 2.78, "Zn55–O182": 2.56, "Zn57–O193": 3.0, "Zn60–O72": 3.06, "O109–Hf147": 3.21, "O114–Hf161": 3.64, "O129–Hf179": 2.91, "Hf164–O201": 3.25}}, {"eV_higher": 1.15, "net_spin_moment_mu_B": 0, "new_bonds_angstrom": {"Ga15–O76": 1.94, "Ga21–O237": 1.96, "Zn57–O72": 2.01, "Zn60–O237": 1.99, "O64–Hf173": 2.22, "O85–Hf161": 2.3, "O88–La262": 2.34, "O89–Hf174": 2.3, "O91–La261": 2.65, "O97–La262": 2.66, "O117–La262": 2.31, "O128–La261": 2.36, "O137–La262": 2.34, "O182–La261": 2.66, "O193–La261": 2.23, "O193–La262": 2.27, "O195–La261": 2.64, "O212–La261": 2.38, "O237–La261": 2.49}, "broken_bonds_angstrom": {"Ga2–O91": 3.09, "Ga15–O237": 3.71, "In23–O259": 2.76, "Zn51–O196": 3.06, "Zn55–O182": 2.67, "Zn57–O193": 3.02, "Zn60–O72": 3.17, "O89–Hf173": 2.99, "O109–Hf147": 3.42, "O114–Hf161": 3.72, "O129–Hf179": 3.08, "O140–Hf179": 2.99}}]}}, "charges_tried_and_not_held_with_the_passivant": {"r²SCAN": {"+4": "a hole lay in the stack's own filled states, wholly or in part", "+2": "the charge or a change of bonds went elsewhere in the stack"}}, "run_times": ["r²SCAN relaxation in our DFT code, 24 runs (259 to 260 atoms): 140 to 710 s each on 16 vCPUs (AMD EPYC, Intel Xeon).", "search of the defect's forms with the learned potential PET-MAD, 4 runs (259 atoms): 162 to 458 s each on 16 vCPUs (AMD EPYC, Intel Xeon).", "r²SCAN single point with a search for lower states in our DFT code, 4 runs (259 to 260 atoms): 165 to 201 s each on 32 vCPUs (AMD EPYC).", "r²SCAN rough single points on the proposed forms in our DFT code, 6 runs (259 atoms): 38 to 165 s each on 16 vCPUs (AMD EPYC).", "relaxations with a learned potential, and not DFT, 6 runs (259 atoms): 9 to 21 s each on one shared H100.", "HSE06 relaxation in our DFT code (260 atoms): 405 s on 32 vCPUs (AMD EPYC).", "HSE06 single point with a search for lower states in our DFT code (260 atoms): 1,134 s on 32 vCPUs (AMD EPYC).", "HSE06 relaxation in our DFT code, 3 runs (259 atoms): 26 to 63 s each on one H200.", "HSE06 relaxation in our DFT code (259 atoms): 25 s on one H100.", "HSE06 single point with a search for lower states in our DFT code, 3 runs (259 atoms): 59 to 62 s each on one H200.", "HISS single point with a search for lower states in our DFT code, 2 runs (259 atoms): 78 to 83 s each on one H200.", "HISS single point with a search for lower states in our DFT code (260 atoms): 1,857 s on 32 vCPUs (Intel Xeon).", "HISS single point with a search for lower states in our DFT code (259 atoms): 101 s on one H100.", "TASK single point with a search for lower states in our DFT code, 3 runs (259 to 260 atoms): 168 to 363 s each on 32 vCPUs (AMD EPYC)."]}